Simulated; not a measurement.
{"formula": "ZrO2", "space_group": "Fm-3m", "property": "thermal expansion", "method": {"name": "harmonic phonons by finite displacements in r²SCAN", "program": "Our DFT code for the forces and phonopy 4.13 for the interpolation, with our own scripts for the force constants and sums", "known_error": "In our tests of r²SCAN, 11 of 136 crystals with a measured structure had an imaginary mode, and in 7 crystals whose lowest mode was at 20i to 73i cm⁻¹, VASP's lay within 9 cm⁻¹ of it."}, "notes": ["The remaining notes are on the crystal's structure and ground state.", "A real form can lie above another if it is made at high pressure or temperature. DFT can also misrank two forms, as r²SCAN puts rutile above anatase, and hcp Co above bcc.", "The gap in r²SCAN is typically 20 to 30% too narrow, by our tests."], "values": {"mean_linear_expansion_at_300_K_1e-6_per_K": null}, "structure": {"cell": {"a": 5.089}, "sites": [["Zr", "4a", 0, 0, 0], ["O", "8c", 0.25, 0.25, 0.25]], "relaxed_in": "r²SCAN", "starting_structure": "a measured one from the Crystallography Open Database"}, "ground_state": {"method": "r²SCAN", "program": "our DFT code", "energy_above_hull_meV_per_atom": 56, "magnetic_order": "none"}, "notes_on_the_results": {"notes": ["No expansion was calculated, since the quasi-harmonic approximation needs every phonon to be real.", "There are imaginary modes at 4 of the 19 wavevectors that were calculated. The lowest calculated mode is 217i cm⁻¹ at X. It has 100% of its kinetic energy on O, and moves the atoms mostly along the wavevector. O moves furthest. So the crystal would distort at 0 K, unless zero-point motion prevents it. Heat can make such a structure stable, which harmonic phonons can't show.", "The remaining notes are on the crystal's structure and ground state.", "The crystal lies 56 meV per atom above another structure of this formula, a measured one (COD 2300296) in space group P2_1/c."]}, "run_times": {"this_property": ["Our DFT code, r²SCAN single point, 15 runs: from 5 s (3 atoms, 8×8×8 k-mesh) to 26 s (12 atoms, 128 k-points) on 4 vCPUs, summing to 3.8 min.", "Our DFT code, r²SCAN single point, 26 runs (24 atoms, 64 k-points): 10 to 18 s each on 16 vCPUs, summing to 5.2 min.", "Our DFT code, r²SCAN DFPT permittivity and Born charges with their ground state (3 atoms, 7×7×7 k-mesh, further k-points of its own for the field's response): 6 s on 4 vCPUs (AMD EPYC).", "phonopy, phonon spectrum and thermal properties from given force constants (3 atoms): 3 s on 4 vCPUs (AMD EPYC).", "phonopy, phonon density of states from given force constants (3 atoms): 8 s on 4 vCPUs (AMD EPYC).", "Together these used 99 vCPU-minutes."]}}